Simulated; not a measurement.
{"formula": "Ru2Si3", "space_group": "P-4c2", "property": "Seebeck coefficient against doping and temperature", "of": {"carriers": "electrons"}, "method": {"name": "Boltzmann equation at a constant relaxation time, on r²SCAN's bands with spin–orbit coupling", "program": "The DFT code and BoltzTraP2 26.3.1", "known_error": "In our tests on 18 doped crystals with gaps under 1 eV in r²SCAN, it missed 76 measured coefficients by 24 μV/K in the median, and nine in ten by under 100. Our checks add no k-points between the lines that a note describes, so a value can occasionally be off by several times what they show, above all where many bands cross near an edge, as in a supercell."}, "notes": ["In an intermetallic compound of a transition metal, HSE06 can make the gap far too wide.", "The undoped values hang on the gap, and the coefficient above all on the assumption that electrons and holes have the same relaxation time. At 300 K they hold only for a perfect crystal, since a real one's defects can outnumber so few carriers.", "Each mass is that of one parabolic band with as many electrons and the same conductivity or Seebeck coefficient. Those are of the electrons alone, and count the undoped crystal's own among them.", "The values without an axis are for grains of all orientations side by side.", "While one sign of carrier conducts, the coefficient depends on how the relaxation time changes with energy, and not on its length. The second set of values has scattering in proportion to the density of states, which in doped crystals missed measurements by more, nearly always falling short, and sometimes had the wrong sign.", "Doping only moves the Fermi level in the static crystal's bands, which is crude at 10²¹ per cm³. Phonon drag and polarons are left out, and whether the crystal can be so doped or so heated isn't calculated.", "The remaining notes are on the crystal's structure and ground state.", "A real form can lie above another if it is made at high pressure or temperature. DFT can also misrank two forms, as r²SCAN puts rutile above anatase, and hcp Co above bcc.", "In an intermetallic compound, boride, carbide or silicide of a transition metal, the gap in r²SCAN can be too wide as well as too narrow."], "caution": "Some of these results are doubtful; see the notes after them.", "structure": {"cell": {"a": 5.568, "c": 8.861}, "sites": [["Ru", "2a", 0, 0, 0.25], ["Ru", "2d", 0.5, 0.5, 0], ["Ru", "4i", 0, 0.5, 0.1275], ["Si", "4e", 0.3286, 0.3286, 0.25], ["Si", "8j", 0.1443, 0.2963, 0.907]], "relaxed_in": "r²SCAN", "starting_structure": "a calculated one from the Materials Project"}, "values": {"net_doping_per_cm3": [1e+18, 1e+19, 1e+20, 1e+21], "seebeck_coefficient_microvolt_per_K": {"300 K": [-557, -361, -178, -73], "600 K": [-275, -463, -278, -115], "900 K": [87, -220, -323, -143]}, "seebeck_coefficient_with_scattering_by_density_of_states_microvolt_per_K": {"300 K": [-505, -309, -130, -46], "600 K": [254, -365, -214, -78], "900 K": [284, 155, -241, -100]}, "seebeck_coefficient_by_axis_microvolt_per_K": {"a": {"300 K": [-557, -360, -178, -73], "600 K": [-459, -467, -278, -115], "900 K": [-109, -354, -327, -144]}, "c": {"300 K": [-559, -362, -179, null], "600 K": [196, -436, -275, -111], "900 K": [337, 142, -299, -135]}}, "conductivity_over_relaxation_time_1e18_per_ohm_m_s": {"300 K": [0.02, 0.2, 2.0, 22], "600 K": [0.034, 0.21, 2.1, 22], "900 K": [0.33, 0.35, 2.1, 21]}, "conductivity_over_relaxation_time_by_axis_1e18_per_ohm_m_s": {"a": {"300 K": [0.026, 0.26, 2.6, 29], "600 K": [0.037, 0.27, 2.7, 29], "900 K": [0.27, 0.38, 2.7, 27]}, "c": {"300 K": [0.0084, 0.084, 0.85, null], "600 K": [0.029, 0.088, 0.86, 9.0], "900 K": [0.43, 0.28, 0.87, 8.3]}}, "undoped_seebeck_coefficient_microvolt_per_K": {"300 K": 498, "600 K": 233, "900 K": 124}, "undoped_seebeck_coefficient_with_scattering_by_density_of_states_microvolt_per_K": {"300 K": 849, "600 K": 441, "900 K": 288}, "undoped_seebeck_coefficient_by_axis_microvolt_per_K": {"a": {"300 K": 114, "600 K": -14, "900 K": -67}, "c": {"300 K": 862, "600 K": 478, "900 K": 347}}, "undoped_conductivity_over_relaxation_time_1e18_per_ohm_m_s": {"300 K": 8.5e-05, "600 K": 0.035, "900 K": 0.34}, "undoped_conductivity_over_relaxation_time_by_axis_1e18_per_ohm_m_s": {"a": {"300 K": 6.2e-05, "600 K": 0.026, "900 K": 0.27}, "c": {"300 K": 0.00013, "600 K": 0.053, "900 K": 0.46}}, "undoped_carriers_of_each_sign_per_cm3": {"300 K": 960000000000000.0, "600 K": 4.4e+17, "900 K": 5.1e+18}, "fermi_level_above_the_conduction_band_bottom_eV": {"300 K": [-0.1, -0.04, 0.03, 0.2], "600 K": [-0.25, -0.14, -0.01, 0.19], "900 K": [-0.31, -0.25, -0.08, 0.16]}, "conductivity_mass_in_electron_masses": {"300 K": [1.4, 1.4, 1.4, 1.3], "600 K": [1.4, 1.4, 1.4, 1.3], "900 K": [1.4, 1.4, 1.4, 1.4]}, "seebeck_mass_in_electron_masses": {"300 K": [1.6, 1.6, 1.7, 2.5], "600 K": [1.9, 1.9, 2.0, 2.1], "900 K": [2.0, 2.0, 2.0, 1.9]}, "highest_power_factor_over_relaxation_time_1e10_W_per_m_K2_s": {"300 K": 12, "600 K": 29, "900 K": 43}, "doping_at_that_power_factor_per_cm3": {"300 K": 1e+21, "600 K": 8e+20, "900 K": 8e+20}, "seebeck_coefficient_at_that_power_factor_microvolt_per_K": {"300 K": -73, "600 K": -128, "900 K": -158}, "with_a_coefficient_of_at_least_100_microvolt_per_K": {"highest_power_factor_over_relaxation_time_1e10_W_per_m_K2_s": {"300 K": 8.5}, "doping_at_that_power_factor_per_cm3": {"300 K": 4e+20}, "seebeck_coefficient_at_that_power_factor_microvolt_per_K": {"300 K": -100}}, "gap_of_these_bands_eV": 0.52}, "ground_state": {"method": "r²SCAN", "program": "dft", "energy_above_hull_meV_per_atom": 27, "magnetic_order": "none"}, "notes_on_the_results": {"notes": ["The undoped crystal's own electrons and holes change the coefficient by 10 μV/K or more up to 10¹⁸ per cm³ at 600 K and up to 10¹⁹ at 900 K, and the second set's often at heavier doping and lower temperature too. Those values, of which some even have their sign reversed, hang on the gap, and on giving electrons and holes the same relaxation time. HSE06 gives these bands a gap of 0.87 eV.", "The bands have a gap of 0.52 eV, against a gap of 0.52 eV without spin–orbit coupling.", "Within 0.3 eV of their bottom, the conduction bands have minima at Γ (one valley) and at Z (one valley, in one spin–orbit branch, 0.15 eV higher). Valleys with a barrier of under 15 meV between them count as one. Where the coupling parts the spins, a valley that is named for a point may lie beside it. Where two bands cross, the interpolation can make the crossing look like a valley.", "The sums count the calculated bands' states within 1.2 eV of the band edges, with BoltzTraP2's limit on the Fermi function's argument (fd._FD_XMAX) set to 60. For the second set, our script finds the mean squared velocity at each energy in bins of 0.005 meV, on up to eight randomly shifted k-meshes.", "BoltzTraP2 interpolated the bands from 290 k-points that symmetry leaves distinct, and misses further points near the edges by about 1 meV. The crystal's lattice planes lie up to 8.9 Å apart, so each k-point near a band edge was put on a line of 12 across the zone, at right angles to those planes. As a check, the sums were repeated with lines of half as many, and with a Fourier series that is smoother from one line to the next, each time with other random shifts. That changes the given tables of Seebeck coefficients and conductivities by 5% or less, with a coefficient's size taken as at least 86 μV/K and at most 500. Any that it changes by over 5%, or doesn't give, is null, as is an axis's coefficient wherever its conductivity is. So is any mass or power factor that rests on one, or itself changes by over 10%, or whose best doping isn't settled.", "The highest power factor is sought among the dopings of 10¹⁷ to 10²¹ per cm³ that give the coefficient the carriers' own sign, and leave the Fermi level within 0.5 eV of the gap. At 300 K it is still rising at one of those limits. At 300 K its coefficient is under 100 μV/K in size, so the carriers' own conduction of heat would leave a poor thermoelectric.", "The remaining notes are on the crystal's structure and ground state.", "The crystal lies 27 meV per atom above another structure of this formula, one from the Materials Project in space group Pbcn."]}, "run_times": {"this_property": ["r²SCAN+SOC single point with band energies, 3 runs (20 atoms, 64 k-points): from 28 s (bands at 24 k-points) to 67 s (bands at 68 k-points) on 16 vCPUs (AMD EPYC), summing to 2.4 min.", "r²SCAN+SOC single point with band energies (20 atoms, 64 k-points, bands at 184 k-points): 4.6 min on 16 vCPUs (Intel Xeon).", "BoltzTraP2, band interpolation and Boltzmann transport, 3 runs (20 atoms, 26 bands): from 28 s to 44 s (both of those: 290 irreducible k-points) on 4 vCPUs (AMD EPYC), summing to 1.8 min.", "BoltzTraP2, band interpolation and search for valleys (20 atoms, 26 bands, 112 irreducible k-points): 3 s on 4 vCPUs (AMD EPYC).", "Together these used 2.0 vCPU-hours."]}}